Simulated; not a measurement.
{"formula": "FeIn2SnO6", "space_group": "P1", "property": "Bader charges", "method": {"name": "r²SCAN+U (U = 2.5 eV on Fe), with Bader's analysis of the density", "program": "our DFT code", "known_error": "In our tests on over 100 crystals, our DFT code's and VASP's mean charges of an element differed by 0.01 e in the median, and by about 0.3 e at most, in perchlorates, where our DFT code's match a calculation with all the electrons."}, "notes": ["A Bader charge is not an oxidation state: in a salt it's usually smaller, and in an alloy it also counts how the atoms share the space.", "Our own script averages the atoms' charges, and gives any maximum of the density on a bond between two like atoms of a non-metal or metalloid to those atoms.", "The values leave out spin–orbit coupling.", "The remaining notes are on the crystal's structure and ground state.", "In our tests on oxides, the gap in r²SCAN with a U missed measured ones by 0.5 eV on average, and was about as often too wide as too narrow.", "r²SCAN+U can choose the wrong magnetic order, or give one to a crystal that really has none."], "caution": "The crystal's structure or ground state is in some doubt; see the notes after the results.", "structure": {"cell": {"a": 5.393, "b": 5.43, "c": 5.7, "alpha": 91.18, "beta": 117.46, "gamma": 119.51}, "sites": [["Fe", "1a", 0, 0, 0], ["In", "1a", 0.4266, 0.2122, 0.6457], ["In", "1a", 0.4328, 0.714, 0.1537], ["Sn", "1a", 0.0103, 0.5049, 0.5211], ["O", "1a", 0.1948, 0.7901, 0.3282], ["O", "1a", 0.1985, 0.8964, 0.819], ["O", "1a", 0.4985, 0.6102, 0.8137], ["O", "1a", 0.5308, 0.4052, 0.3261], ["O", "1a", 0.9176, 0.1231, 0.3179], ["O", "1a", 0.918, 0.311, 0.8142]], "relaxed_in": "r²SCAN+U (U = 2.5 eV on Fe)", "starting_structure": "a calculated one from the Alexandria database"}, "values": {"mean_charges_e": {"Fe": 1.48, "In": 1.96, "Sn": 2.52, "O": -1.32}, "mean_basin_volumes_Å3": {"Fe": 10.0, "In": 12.0, "Sn": 10.2, "O": 13.0}}, "ground_state": {"method": "r²SCAN+U", "program": "our DFT code", "energy_above_hull_meV_per_atom": 27, "magnetic_order": "antiferromagnetic"}, "notes_on_the_results": {"notes": ["The remaining notes are on the crystal's structure and ground state.", "The lowest calculated mixture of competing phases rests on the fitted energy of Fe, with which that metal's compounds are usually off by 0.1 eV for each of its atoms, and seldom by over 0.3. Alloys and other metal-rich compounds of Fe are left out in r²SCAN+U, and one of them might lower the mixture."]}, "run_times": {"this_property": ["Our DFT code, r²SCAN+U single point with Bader charges (20 atoms, 196 k-points, spin-polarised): 90 s on 16 vCPUs (AMD EPYC)."]}}